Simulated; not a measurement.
{"formula": "Ho5Ru19P12", "space_group": "P-62m", "property": "Mössbauer parameters", "of": {"nucleus": "99Ru"}, "method": {"name": "r²SCAN", "program": "our DFT code", "known_error": "In our tests its isomer shifts missed 11 measured ones by 0.06 mm/s on average, of a range of 1.9."}, "notes": ["The parameters are for atoms at rest. Velocities are for the γ ray of 89.4 keV. The coupling is eQVzz, for the excited level's tabulated quadrupole moment Q of +231 mb (Stone, IAEA, INDC(NDS)-0833, 2021). A site's number counts its element's sites in the structure's order.", "The isomer shift is against Ru metal, from the density at the nucleus by a straight line that is fitted to the measured shifts of 11 sites. Four of those are complex ions, which we calculated in salts of our own choice. We haven't compared this nucleus's calculated couplings with measured ones. Any hyperfine field from the 4f moments of Ho is left out.", "The remaining notes are on the crystal's structure and ground state.", "Ho is calculated as trivalent, with its 4f electrons held in the core, so their moment and levels are left out. Its PAW file is pslibrary's, regenerated with an added f projector that was set by agreement with VASP."], "values": {"sites": {"Ru1": {"isomer_shift_mm_per_s": -0.06, "quadrupole_coupling_mm_per_s": 1.19, "Vzz_1e21_V_per_m2": 15.4, "asymmetry": 0, "Vzz_axis": "along c"}, "Ru2": {"isomer_shift_mm_per_s": -0.64, "quadrupole_coupling_mm_per_s": -0.69, "Vzz_1e21_V_per_m2": -8.88, "asymmetry": 0.7, "Vzz_axis": "at right angles to c (towards a neighbouring P)"}, "Ru3": {"isomer_shift_mm_per_s": -0.29, "quadrupole_coupling_mm_per_s": 0.36, "Vzz_1e21_V_per_m2": 4.62, "asymmetry": 0.41, "Vzz_axis": "at right angles to c"}, "Ru4": {"isomer_shift_mm_per_s": -0.36, "quadrupole_coupling_mm_per_s": 0.42, "Vzz_1e21_V_per_m2": 5.48, "asymmetry": 0.07, "Vzz_axis": "at right angles to c"}, "Ru5": {"isomer_shift_mm_per_s": -0.38, "quadrupole_coupling_mm_per_s": 0.28, "Vzz_1e21_V_per_m2": 3.56, "asymmetry": 0.55, "Vzz_axis": "at right angles to c"}}, "mean_isomer_shift_mm_per_s": -0.38}, "structure": {"cell": {"a": 12.425, "c": 3.954}, "sites": [["Ho", "2c", "1/3", "2/3", 0], ["Ho", "3g", 0.1835, 0, 0.5], ["Ru", "1a", 0, 0, 0], ["Ru", "3f", 0.5547, 0, 0], ["Ru", "3g", 0.7175, 0, 0.5], ["Ru", "6j", 0.1851, 0.808, 0], ["Ru", "6k", 0.1259, 0.4924, 0.5], ["P", "3f", 0.3729, 0, 0], ["P", "3f", 0.8154, 0, 0], ["P", "6k", 0.1716, 0.6942, 0.5]], "relaxed_in": "r²SCAN", "starting_structure": "a calculated one from the Materials Project"}, "ground_state": {"method": "r²SCAN", "program": "our DFT code", "energy_above_hull_meV_per_atom": 0, "magnetic_order_without_4f_moments": "none"}, "notes_on_the_results": {"notes": ["By Löwdin's projections, Ru1's d orbitals hold 7.65 electrons, and dxy + dx²−y² − (dxz + dyz)/2 − dz² is −0.22, with z along the axis of Vzz; Ru2's d orbitals hold 7.40 electrons, and dxy + dx²−y² − (dxz + dyz)/2 − dz² is −0.01, with z along the axis of Vzz; Ru4's d orbitals hold 7.50 electrons, and dxy + dx²−y² − (dxz + dyz)/2 − dz² is −0.13, with z along the axis of Vzz. These counts move charge from anions to cations, so they compare only between sites with like neighbours, and to about 0.03 electron. A positive imbalance makes Vzz more positive, but uneven p orbitals, which aren't counted, often outweigh it."]}, "run_times": {"this_property": ["Our DFT code, r²SCAN single point with electric field gradients, 2 runs (36 atoms): 50 s (176 k-points) and 72 s (325 k-points) on 16 vCPUs (AMD EPYC).", "Our DFT code, r²SCAN single point (36 atoms, 208 k-points): 78 s on 16 vCPUs (AMD EPYC).", "Together these used 53 vCPU-minutes."]}}